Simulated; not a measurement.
{"formula": "BaTaF7", "space_group": "Pa-3", "property": "point defect", "of": {"defect": "Ba vacancy", "site": ["Ba", "4b", 0.5, 0.5, 0.5]}, "method": {"name": "r²SCAN supercell at one k-point, searched from several starting structures in PBEsol, corrected for its size, and set against HSE06's band edges", "program": "VASP 6.6.1, with our DFT code for the band edges and the permittivity, and pydefect 0.10.1 for the correction"}, "notes": ["The band edges are HSE06's, by our DFT code, 8.1 eV apart. Aligned by the mean electrostatic potential, HSE06's valence-band top lies 1.09 eV below r²SCAN's, and its conduction-band bottom 0.48 eV above r²SCAN's, whose gap is 6.49 eV with the supercell's settings. These values leave out spin–orbit coupling, which narrows the ground state's gap by 0.06 eV. Unless it is said below, a deep level stays put while those edges move, so its depth changes by that edge's shift.", "Only the nearest neighbours are listed, so longer bonds may be left out.", "The remaining notes are on the crystal's structure and ground state.", "The gap of a halide in r²SCAN is typically 25 to 35% too narrow, by our tests."], "caution": "Some of these results are doubtful; see the notes after them.", "structure": {"cell": {"a": 9.908}, "sites": [["Ba", "4a", 0, 0, 0], ["Ba", "4b", 0.5, 0.5, 0.5], ["Ta", "8c", 0.2234, 0.2234, 0.2234], ["F", "8c", 0.3358, 0.3358, 0.3358], ["F", "24d", 0.0529, 0.1178, 0.2561], ["F", "24d", 0.1008, 0.1348, 0.7747]], "relaxed_in": "r²SCAN", "starting_structure": "a calculated one from the Materials Project"}, "values": {"stable_charges": null, "transition_levels": null, "formation_energy_with_fermi_level_at_valence_band_top_eV": null, "formation_energy_with_fermi_level_in_mid_gap_eV": null}, "ground_state": {"method": "r²SCAN", "program": "our DFT code", "energy_above_hull_meV_per_atom": 0, "magnetic_order": "none"}, "notes_on_the_results": {"notes": ["Charges from +2 to −2 were calculated, in a supercell of 72 atoms whose images lie 9.9 Å apart. There, at one mean-value k-point, away from Γ, VASP relaxed 28 defect structures with PBEsol, and then, with r²SCAN, the best at each charge that the defect held. A relaxation stops, often at its first step in the second functional, once it is predicted to gain under 4 meV more in the first or 8 meV in the second, and that gain is counted. One that runs out of steps may have up to 50 meV left. The size correction (after Kumagai and Oba) uses a static permittivity of 10.0. Of two sites it is on the one that is lowest at a charge of −2, by 0.11 eV in PBEsol. Its other charges were started only there, and on another site its levels may differ.", "The defect's levels aren't settled, since at a charge of 0 the whole cell rearranged. Started from the same rearrangement, the perfect supercell gains nothing that matters in PBEsol, so the rearrangement is the defect's own, and reaches too far for this cell.", "The study goes on without counting those runs of the defect, so none of the numbers below is settled. The perfect crystal itself may gain by the distortion that one of the defect's states sets off. As the Fermi level rises through the gap, the defect's charge goes from 0 to −1, then −2. (0/−1) isn't settled: it comes out 0.57 eV above the valence-band top and 7.50 eV below the conduction-band bottom, but would move towards the trapped hole's level by as much as that one is too deep. The crossing (0/−2) doesn't depend on that, and lies 1.62 eV above the valence-band top. (−1/−2) lies 2.67 eV above the valence-band top and 5.39 eV below the conduction-band bottom: its hole traps itself on a single F (one with 1 Ba and 1 Ta neighbours). That comes from the closed shell's own orbital, counted from the band edge, which avoids the self-interaction that spreads such a carrier. This level moves with that edge, so HSE06's shift is no part of its depth.", "At a charge of −2, its 14 nearest F (at first 2.73 to 3.19 Å away) move about 0.1 Å outwards. At a charge of 0, one F atom nearby moves 2.3 Å, and then has 2 F at 1.59 to 1.84 Å, while one other F atom moves 1.8 Å towards the site. At a charge of −1 the defect has the trapped hole. 94% of its orbital is on one F. The F's bond to Ta, of 1.95 Å, lengthens by 0.46 Å, and its bond to Ba, of 2.81 Å, lengthens by 0.43 Å. The angle between those two bonds closes from 105° to 92°.", "Formation energy, not settled: −0.67 eV with the Fermi level in mid-gap (4.16 eV at the valence-band top and −8.73 eV at the conduction-band bottom), under the conditions of growth that favour the defect most, with a chemical potential, counted from the element at 0 K, of −11.67 eV for Ba, in equilibrium with F₂ gas at 1000 K and 1 bar and solid TaF₅ from the Materials Project. Under the conditions that favour it least, it costs 7.96 eV more. Where the energy is below zero, the defect would form until it had moved the Fermi level.", "At a charge of −1 the defect can capture an electron from the conduction-band bottom, which frees 5.39 eV. Its luminescence isn't settled, since its levels aren't, so these numbers are only for information. The atoms then move, by 6.1 amu^½ Å in mass-weighted distance, and give 2.44 eV to phonons, so the emission peaks at 2.95 eV. Of that relaxation, 0.58 eV is the correction for the cell's size, mostly for the ions' polarisation beyond it. The motion and its forces are only those within the cell. By the forces that set off that motion, the phonons' mean energy is 33 meV, and so the Huang–Rhys factor is 75. That makes the band 0.66 eV wide at half its height in the cold, and 0.89 eV at 300 K. The two states' parabolas cross 0.90 eV up, which is the classical barrier to capture without light. Any error in HSE06's gap passes into these energies.", "At a charge of 0 at least one starting structure didn't settle, or rearranged the whole cell, and is left out. At a charge of 0 or above, the vacancy's holes can bond the anions around it in many ways. So further starting structures brought those anions together, or moved one towards the empty site. The most promising new structures, if any, were also relaxed in r²SCAN, and count where it finds them clearly lower. A still lower one isn't ruled out. At a charge of +1, r²SCAN's own state would be stable. It is left out, since this method can't put a further hole's energy on the same footing as the trapped first one's, so the defect may well turn positive.", "These further numbers aren't settled. A state at a charge of +1 isn't counted, since this method can't put a further, loosely held hole on the same footing as the trapped first one. If it is counted, then by r²SCAN's own states, at +2, +1, 0, −1 and −2, without the trapped one, (+1/−2) lies 1.70 eV above the valence-band top.", "The remaining notes are on the crystal's structure and ground state.", "Learned potentials relaxed some other structures of this formula and put them higher, and DFT didn't calculate them, so one may still be lower."], "on_the_method": {"known_error": "This sort of defect wasn't checked systematically, but donors' levels deeper than 0.1 eV were 0.4 eV from measured ones on average, and anion vacancies' 0.6 eV; formation energies were 0.5 eV off for Schottky and Frenkel pairs, nearly all in halides, and a like calculation of neutral oxygen vacancies was 0.8 eV off."}}, "run_times": {"this_property": ["Our DFT code, r²SCAN single point (72 atoms, 3×3×3 k-mesh): 11 s on 16 vCPUs (AMD EPYC).", "Our DFT code, HSE06 single point with band energies (72 atoms, 2×2×2 k-mesh, bands at 2 k-points): 5.7 min on 32 vCPUs (AMD EPYC).", "Our DFT code, r²SCAN single point with band energies (72 atoms, 3×3×3 k-mesh, bands at 4 k-points): 15 s on 16 vCPUs (AMD EPYC).", "Our DFT code, r²SCAN DFPT Γ-point phonons, permittivity and Born charges with their ground state (72 atoms, 3×3×3 k-mesh, further k-points of its own for the field's response): 5.8 min on 16 vCPUs (AMD EPYC).", "pydefect, finite-size charge corrections, 28 runs: 2 s each on 4 vCPUs, summing to 56 s.", "Its runs, timed or not, include those on the perfect crystal, and any on an element, but not those behind its hull of competing phases."]}}